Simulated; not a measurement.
{"series": "A free film of polar orthorhombic (Pca2₁) HfO2 with (001) faces, at its crystal's own lattice, with 2 × (O replaced by 2 F) on each face of the cell", "what_changes": "the thickness", "about": "These values are gathered from the members' own records, and the series may have further members that aren't given here. A pair of members is compared in the methods that have both. The methods disagree on it if two put it in opposite orders, each by more than any stated margin, and it's otherwise too close to tell if one is within that margin. Signs are counted likewise. A percentage is null where the mean size is within the margin. Agreement between methods doesn't show that they're right.", "quantities": [{"quantity": "the film's energy over the compound's usual crystal, against free HF and H2O at 0 K, in meV per cation", "methods_and_checks": ["Single points, in VASP unless another code is named, on r²SCAN+rVV10 structures that the learned potential PET-MAD searched, at 0 K with static nuclei. One-shot HSE06 is HSE06's energy and levels on r²SCAN+rVV10's orbitals, without self-consistency. It hasn't been checked against measurements. A search with twice the effort, from another seed, found a lower form, by over 0.02 J/m², in 3 of 34 films with an ending or moved ions that keep their phase. The largest gain was 0.09 J/m², or 8% of their mean surface energy. The records give the forms so found, but a film with no such start may have missed as much."], "members": [{"member": "2 layers", "note": "It has left its phase, as it was cut.", "r²SCAN+rVV10": -1143.7, "r²SCAN": -1244.5, "PBEsol": -1040.2, "LDA": -1190.9, "one-shot HSE06": -1120.4, "HSE06": -1122.5}, {"member": "4 layers", "note": "It has left its phase, as it was cut.", "r²SCAN+rVV10": -544.0, "r²SCAN": -597.5, "PBEsol": -498.4, "LDA": -587.1, "one-shot HSE06": -540.8, "HSE06": -542.3}, {"member": "6 layers", "note": "It has left its phase, as it was cut, and its middle fits the monoclinic (P2₁/c) crystal.", "r²SCAN+rVV10": -345.5, "r²SCAN": -380.4, "PBEsol": -317.0, "LDA": -385.4, "one-shot HSE06": -345.6, "HSE06": -346.9}, {"member": "8 layers", "note": "It has left its phase, as it was cut, and its middle fits the monoclinic (P2₁/c) crystal.", "r²SCAN+rVV10": -247.5, "r²SCAN": -272.4, "PBEsol": -226.7, "LDA": -284.2, "one-shot HSE06": -248.2, "HSE06": -249.3}], "agreement": {"margin": 3.0, "all methods": {"on_each_member's_sign": {"agree": 4, "disagree": 0}, "on_each_pair's_order": {"agree": 6, "disagree": 0}}, "r²SCAN against r²SCAN+rVV10": {"on_each_member's_sign": {"agree": 4, "disagree": 0}, "on_each_pair's_order": {"agree": 6, "disagree": 0}, "mean_difference": -53.5, "mean_absolute_difference_as_percent_of_the_mean_size": 9.4, "mean_absolute_difference_in_changes_between_members_as_percent_of_their_mean_size": 8.5}, "PBEsol against r²SCAN+rVV10": {"on_each_member's_sign": {"agree": 4, "disagree": 0}, "on_each_pair's_order": {"agree": 6, "disagree": 0}, "mean_difference": 49.6, "mean_absolute_difference_as_percent_of_the_mean_size": 8.7, "mean_absolute_difference_in_changes_between_members_as_percent_of_their_mean_size": 9.2}, "LDA against r²SCAN+rVV10": {"on_each_member's_sign": {"agree": 4, "disagree": 0}, "on_each_pair's_order": {"agree": 6, "disagree": 0}, "mean_difference": -41.7, "mean_absolute_difference_as_percent_of_the_mean_size": 7.3, "mean_absolute_difference_in_changes_between_members_as_percent_of_their_mean_size": 1.2}, "one-shot HSE06 against r²SCAN+rVV10": {"on_each_member's_sign": {"agree": 4, "disagree": 0}, "on_each_pair's_order": {"agree": 6, "disagree": 0}, "mean_difference": 6.42, "mean_absolute_difference_as_percent_of_the_mean_size": 1.2, "mean_absolute_difference_in_changes_between_members_as_percent_of_their_mean_size": 2.6}, "HSE06 against r²SCAN+rVV10": {"on_each_member's_sign": {"agree": 4, "disagree": 0}, "on_each_pair's_order": {"agree": 6, "disagree": 0}, "mean_difference": 4.93, "mean_absolute_difference_as_percent_of_the_mean_size": 1.1, "mean_absolute_difference_in_changes_between_members_as_percent_of_their_mean_size": 2.5}}}, {"quantity": "the film's gap, in eV", "methods_and_checks": ["Single points, in VASP unless another code is named, on r²SCAN+rVV10 structures that the learned potential PET-MAD searched, at 0 K with static nuclei. One-shot HSE06 is HSE06's energy and levels on r²SCAN+rVV10's orbitals, without self-consistency. The crystals' ionisation energies in HSE06, one-shot or self-consistent, against 9 from photoemission on oxides and GaN: 7% off on average (our mark is 10%), and 3 are too large in size; the changes between them are 71% off (mark 50%), and 24 of 27 go the right way. This missed our marks. A search with twice the effort, from another seed, found a lower form, by over 0.02 J/m², in 3 of 34 films with an ending or moved ions that keep their phase. The largest gain was 0.09 J/m², or 8% of their mean surface energy. The records give the forms so found, but a film with no such start may have missed as much. One-shot gaps are wider than self-consistent ones by 10% in TiO2, 32% in CeO2, and within 5% of them in our other compounds that had both."], "members": [{"member": "2 layers", "note": "It has left its phase, as it was cut.", "r²SCAN+rVV10": 5.3, "one-shot HSE06": 6.6, "HSE06": 6.51}, {"member": "4 layers", "note": "It has left its phase, as it was cut.", "r²SCAN+rVV10": 4.93, "one-shot HSE06": 6.17, "HSE06": 6.08}, {"member": "6 layers", "note": "It has left its phase, as it was cut, and its middle fits the monoclinic (P2₁/c) crystal.", "r²SCAN+rVV10": 4.7, "one-shot HSE06": 5.91, "HSE06": 5.82}, {"member": "8 layers", "note": "It has left its phase, as it was cut, and its middle fits the monoclinic (P2₁/c) crystal.", "r²SCAN+rVV10": 4.61, "one-shot HSE06": 5.82, "HSE06": 5.72}], "agreement": {"margin": 0.05, "all methods": {"on_each_member's_sign": {"agree": 4, "disagree": 0}, "on_each_pair's_order": {"agree": 6, "disagree": 0}}, "one-shot HSE06 against r²SCAN+rVV10": {"on_each_member's_sign": {"agree": 4, "disagree": 0}, "on_each_pair's_order": {"agree": 6, "disagree": 0}, "mean_difference": 1.24, "mean_absolute_difference_as_percent_of_the_mean_size": 25.4, "mean_absolute_difference_in_changes_between_members_as_percent_of_their_mean_size": 13.0}, "HSE06 against r²SCAN+rVV10": {"on_each_member's_sign": {"agree": 4, "disagree": 0}, "on_each_pair's_order": {"agree": 6, "disagree": 0}, "mean_difference": 1.15, "mean_absolute_difference_as_percent_of_the_mean_size": 23.5, "mean_absolute_difference_in_changes_between_members_as_percent_of_their_mean_size": 14.3}}}, {"quantity": "the vacuum's level beside the polarisation's negative face, over that beside its positive one, in eV", "methods_and_checks": ["Single points, in VASP unless another code is named, on r²SCAN+rVV10 structures that the learned potential PET-MAD searched, at 0 K with static nuclei. One-shot HSE06 is HSE06's energy and levels on r²SCAN+rVV10's orbitals, without self-consistency. It hasn't been checked against measurements. A search with twice the effort, from another seed, found a lower form, by over 0.02 J/m², in 3 of 34 films with an ending or moved ions that keep their phase. The largest gain was 0.09 J/m², or 8% of their mean surface energy. The records give the forms so found, but a film with no such start may have missed as much."], "members": [{"member": "2 layers", "note": "It has left its phase, as it was cut.", "r²SCAN+rVV10": 0.0, "r²SCAN": 0.0, "PBEsol": 0.0, "LDA": 0.0}, {"member": "4 layers", "note": "It has left its phase, as it was cut.", "r²SCAN+rVV10": 0.0, "r²SCAN": 0.0, "PBEsol": 0.0, "LDA": 0.0}, {"member": "6 layers", "note": "It has left its phase, as it was cut, and its middle fits the monoclinic (P2₁/c) crystal.", "r²SCAN+rVV10": 0.0, "r²SCAN": 0.0, "PBEsol": 0.0, "LDA": 0.0}, {"member": "8 layers", "note": "It has left its phase, as it was cut, and its middle fits the monoclinic (P2₁/c) crystal.", "r²SCAN+rVV10": 0.0, "r²SCAN": 0.0, "PBEsol": 0.0, "LDA": 0.0}], "agreement": {"margin": 0.05, "all methods": {"on_each_member's_sign": {"agree": 0, "disagree": 0, "too_close_to_tell": 4}, "on_each_pair's_order": {"agree": 0, "disagree": 0, "too_close_to_tell": 6}}, "r²SCAN against r²SCAN+rVV10": {"on_each_member's_sign": {"agree": 0, "disagree": 0, "too_close_to_tell": 4}, "on_each_pair's_order": {"agree": 0, "disagree": 0, "too_close_to_tell": 6}, "mean_difference": 0.0, "mean_absolute_difference_as_percent_of_the_mean_size": null, "mean_absolute_difference_in_changes_between_members_as_percent_of_their_mean_size": null}, "PBEsol against r²SCAN+rVV10": {"on_each_member's_sign": {"agree": 0, "disagree": 0, "too_close_to_tell": 4}, "on_each_pair's_order": {"agree": 0, "disagree": 0, "too_close_to_tell": 6}, "mean_difference": 0.0, "mean_absolute_difference_as_percent_of_the_mean_size": null, "mean_absolute_difference_in_changes_between_members_as_percent_of_their_mean_size": null}, "LDA against r²SCAN+rVV10": {"on_each_member's_sign": {"agree": 0, "disagree": 0, "too_close_to_tell": 4}, "on_each_pair's_order": {"agree": 0, "disagree": 0, "too_close_to_tell": 6}, "mean_difference": 0.0, "mean_absolute_difference_as_percent_of_the_mean_size": null, "mean_absolute_difference_in_changes_between_members_as_percent_of_their_mean_size": null}}}]}